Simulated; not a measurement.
{"step": "Ge• + HF → Ge–F + H", "site": "a dangling bond on Ge, backed by three Ge", "place": "0.9 Å into the Ge from interface 1, Ge(001) under GeO₂", "stack": "GeO₂ on Ge(001)", "series": ["a molecule that passivates one dangling bond and frees an H atom (at H98, a dangling bond on Ge, backed by three Ge) in a stack of GeO₂ on Ge(001), by the molecule", "the step X• + HF → X–F + H (X is the site's own atom), at the dangling bonds in a stack of GeO₂ on Ge(001)"], "model": "The clean cell has 193 atoms and is 11.4 × 11.4 Å in the plane. It repeats 18 Å of Ge and 11 Å of amorphous GeO₂, with no vacuum. In the plane the Ge has r²SCAN's lattice constant (a = 5.677 Å). The film is one small, fully bonded network of about 3.6 g/cm³, which stands in for the glass. The channel's atoms with one, two and three bonds to O number 4, 4 and 0 at interface 1, and 1, 4 and 3 at interface 2. The cell is one of 48 networks that were annealed by switching bonds under a model of springs, with six H atoms on chosen sorts of site. The learned potential PET-MAD relaxed the lowest, and r²SCAN chose among eight for a low energy, a clean gap, a small field in the channel and a usual density. The cell was aged until 47 anneals and pushes with PET-MAD proposed nothing that r²SCAN put 0.01 eV lower. r²SCAN then relaxed its atoms and its period. A real interface has many local structures, and this is only one.", "method": "Plane-wave PAW DFT in our DFT code, with waves that fade out about a cutoff of 510 eV and end at 561, the one k-point (¼, ¼, ¼) and 0.01 eV of Gaussian smearing. A model of springs sketched routes for this step, with its possible partners and the sides from which they meet. A learned potential followed those, and proposed 4 routes. The meta-GGA r²SCAN took a single point at each one's top, and relaxed the ends of the lowest 3, with all atoms free in a fixed lattice. It ran a climbing-image nudged elastic band of five inner images on 2 of them, and the one with about the lowest top is given, with a preference for the named bonds and for low ends. The screened hybrid HSE06 then relaxed that route's ends and band again. The values in the double range-separated hybrid HISS and the long-range corrected hybrid LC-ωPBE are single points on HSE06's structures. The values in r²SCAN+rVV10 and the GGA RPBE are single points on r²SCAN's structures. The periodic images of each stage's fitted dipole are removed by this study's own model of layered dielectrics. Every functional's start, top and end were solved with a search for lower electronic states. This is one step at one site of one model, and another mechanism can be lower. The energies have no vibrations, tunnelling or temperature.", "known_errors": "Against 10 measured activation energies of H₂'s reaction with dangling bonds and of the H's loss, with zero-point terms, HSE06 was 0.35 eV off on average (16% of their size). That missed our marks, but beat predicting no change between like cases. The others' mean misses were: HISS 0.36 eV (17%), r²SCAN 0.39 eV (18%). At the Si and Ge of a channel, its barriers counted from H₂ in the gas were on average 0.33 eV too low (21%), and its energies to free an H atom 0.48 eV too high (18%). Some of the measured barriers count from H₂ dissolved in the oxide, which could move that first error by 0.1 eV (6%) either way. Those are all in Si, SiGe, SiC or SiO₂, and no other material's, passivant's or step's energy was checked. In 162 cases drawn at random, a wider search from another seed found a top over 0.1 eV lower in r²SCAN for 11, by up to 1.05 eV (65% of its barrier). In 124 cases, VASP's r²SCAN barrier on the same structures differed by 0.01 eV on average (0.9%). A site alone was relaxed once from the clean stack's structure, with no search for lower forms. ", "notes": ["In HSE06 the path from the end has to climb at least 0.32 eV out of a well past the top, which is more than its barrier. So no rate is given that way.", "In HSE06 the path passes a well of at least 0.32 eV, so it is more than one step, and only one of its tops was climbed.", "In r²SCAN an atom over 5 Å away moves by over 0.4 Å between the ends, so the energies may include a change in the stack itself.", "In r²SCAN the end lies under 0.03 eV below the top, and so is hardly a minimum."], "conventions": "The reaction energy is the end's less the start's. Each is this route's own local minimum, with the reactants or the products side by side, and their lowest form can lie well under it. Atoms keep their numbers in the clean stack, but for added ones and the site's own H, which follow those, and z runs across the layers. Each near atom is given in one periodic image, so a bond may cross the cell's edge. An IAO charge is an atom's charge in our DFT code's intrinsic atomic orbitals.", "bonds_in_HSE06": {"broken": ["F194–H195"], "formed": ["Ge93–F194"]}, "barrier_eV": {"HSE06": 1.87, "HISS": 1.79, "LC-ωPBE": 1.63, "r²SCAN": 1.83, "r²SCAN+rVV10": 1.84, "RPBE": 2.01}, "reverse_barrier_eV": {"HSE06": 0.03, "HISS": 0.06, "LC-ωPBE": 0.08, "r²SCAN": 0.01, "r²SCAN+rVV10": 0.01, "RPBE": 0.01}, "reaction_energy_eV": {"HSE06": 1.84, "HISS": 1.72, "LC-ωPBE": 1.55, "r²SCAN": 1.83, "r²SCAN+rVV10": 1.83, "RPBE": 1.99}, "eV over the neutral dangling bond alone and HF in the gas": {"start": {"HSE06": -0.09, "HISS": -0.12, "LC-ωPBE": -0.14, "r²SCAN": -0.32, "r²SCAN+rVV10": -0.48, "RPBE": 0.25}, "top": {"HSE06": 1.79, "HISS": 1.66, "LC-ωPBE": 1.49, "r²SCAN": 1.52, "r²SCAN+rVV10": 1.36, "RPBE": 2.26}, "end": {"HSE06": 1.75, "HISS": 1.6, "LC-ωPBE": 1.41, "r²SCAN": 1.51, "r²SCAN+rVV10": 1.35, "RPBE": 2.24}}, "eV over the neutral passivated site alone and a free H atom": {"start": {"HSE06": -1.75, "HISS": -1.64, "LC-ωPBE": -1.46, "r²SCAN": -1.89, "r²SCAN+rVV10": -1.98, "RPBE": -1.78}, "top": {"HSE06": 0.13, "HISS": 0.15, "LC-ωPBE": 0.17, "r²SCAN": -0.06, "r²SCAN+rVV10": -0.14, "RPBE": 0.23}, "end": {"HSE06": 0.09, "HISS": 0.08, "LC-ωPBE": 0.09, "r²SCAN": -0.06, "r²SCAN+rVV10": -0.15, "RPBE": 0.22}}, "reaction_energy_between_the_separated_parts_eV": {"HSE06": 1.66, "HISS": 1.52, "LC-ωPBE": 1.32, "r²SCAN": 1.58, "r²SCAN+rVV10": 1.5, "RPBE": 2.02}, "agreement_of_the_functionals": {"spread_of_the_barrier": "0.38 eV, or 20% of HSE06's barrier", "all_give_the_reaction_energy_one_sign": true}, "paths": {"HSE06": {"distance_along_it_angstrom": [0.0, 2.3, 4.23, 5.35, 5.5, 7.23, 8.19], "uncorrected_energy_eV": [0.0, 1.19, 1.03, 0.89, 0.87, 1.87, 1.84], "lengths_angstrom": {"Ge93–F194": [2.81, 2.98, 2.49, 1.94, 1.96, 1.76, 1.75], "F194–H195": [0.97, 1.94, 2.35, 2.39, 2.4, 2.35, 2.62]}}, "r²SCAN": {"distance_along_it_angstrom": [0.0, 1.69, 3.23, 5.14, 5.96, 7.4, 7.95], "uncorrected_energy_eV": [0.0, 0.64, 0.66, 0.61, 0.78, 1.83, 1.83], "lengths_angstrom": {"Ge93–F194": [2.89, 2.92, 2.94, 2.11, 1.89, 1.76, 1.75], "F194–H195": [0.97, 0.95, 2.49, 2.35, 2.4, 2.41, 2.56]}}}, "hydrogen's_vibrations_in_r²SCAN": {"moving_atoms_with_all_others_held": ["H195"], "harmonic_modes_per_cm": {"start": [805, 1063, 2860], "top": ["138i", 266, 386], "end": [223, 249, 328]}, "zero_point_energy_to_add_eV": {"barrier": {"H": -0.253, "D": -0.179}, "reverse_barrier": {"H": -0.009, "D": -0.006}, "reaction_energy": {"H": -0.243, "D": -0.172}}}, "rates": {"about": "Estimates as (kT/h) exp(−barrier/kT), with any zero-point term above, and with no entropy or tunnelling. They are for atoms that already lie as at that end, so the supply of a reactant isn't in them. A barrier under 0.15 eV has none, nor has a path with no top between its ends, or an end that is held or that lies over a dip. The isotope ratio is from the harmonic partition functions of the modes above. An error of 0.1 eV is a factor of 18 at 125 °C, and of 6 at 400 °C.", "forward at 125 °C": {"log10_per_second": {"HSE06": -7.5, "HISS": -6.5, "LC-ωPBE": -4.5, "r²SCAN": -7.0, "r²SCAN+rVV10": -7.2, "RPBE": -9.3}, "spread_in_decades": 4.8, "rate_over_that_with_D_for_every_moving_H": 6.5}, "forward at 400 °C": {"log10_per_second": {"HSE06": 1.0, "HISS": 1.6, "LC-ωPBE": 2.8, "r²SCAN": 1.3, "r²SCAN+rVV10": 1.3, "RPBE": 0.0}, "spread_in_decades": 2.8, "rate_over_that_with_D_for_every_moving_H": 2.8}}, "electrons_in_HSE06": {"gap of Ge, eV": 0.67, "start": {"iao_charges": {"F194": -0.52, "H195": 0.43, "Ge93": 0.02}, "hirshfeld_spins": {"Ge93": 0.5}, "localised orbitals over the valence edge of Ge": [{"eV": -0.52, "spin": "up", "filling": 1.0, "largest_shares": {"Ge93": 0.3, "Ge79": 0.05, "Ge87": 0.05}}, {"eV": 0.65, "spin": "down", "filling": 0.0, "largest_shares": {"Ge93": 0.3, "Ge87": 0.05}}]}, "top": {"iao_charges": {"F194": -0.53, "H195": 0.05, "Ge93": 0.48}, "hirshfeld_spins": {"H195": 0.68}}, "end": {"iao_charges": {"F194": -0.52, "H195": 0.01, "Ge93": 0.51}, "hirshfeld_spins": {"H195": 0.8}, "localised orbitals over the valence edge of Ge": [{"eV": -2.43, "spin": "up", "filling": 1.0, "largest_shares": {"H195": 0.35}}]}}, "ends_in_HSE06": {"start": [{"atom": "F194", "bonds_angstrom": {"H195": 0.968}}, {"atom": "H195", "bonds_angstrom": {"F194": 0.968}}, {"atom": "Ge93", "bonds_angstrom": {"Ge87": 2.405, "Ge97": 2.449, "Ge82": 2.458}, "bond_angles_degrees": [108.7, 108.9, 113.4]}], "end": [{"atom": "F194", "bonds_angstrom": {"Ge93": 1.748}}, {"atom": "H195", "bonds_angstrom": {}}, {"atom": "Ge93", "bonds_angstrom": {"F194": 1.748, "Ge87": 2.411, "Ge82": 2.446, "Ge97": 2.454}, "bond_angles_degrees": [98.3, 105.1, 110.7, 112.2, 113.5, 115.4]}]}, "near_atoms_in_HSE06_angstrom": {"start": {"H195": [-0.17, 2.69, -0.59], "F194": [-1.1, 2.59, -0.37], "Ge97": [-2.18, -0.94, -0.65], "O183": [-1.38, -1.92, 0.59], "Ge93": [-0.87, 0.45, -2.17], "O150": [1.51, -1.82, -0.87], "O134": [-2.96, 0.36, 0.25], "O139": [-1.18, 1.27, 2.37], "O146": [2.85, -0.83, 1.46], "Ge122": [2.3, -2.26, 0.61], "O182": [1.34, 2.93, -0.72], "Ge118": [-2.82, 0.89, 1.89], "O133": [1.22, 2.62, 2.11], "Ge121": [-0.54, -3.44, 0.72], "O185": [1.07, -3.19, 1.39], "Ge87": [0.41, -0.83, -3.76], "Ge112": [-0.25, 2.56, 3.06], "Ge127": [1.52, 3.76, 0.83], "O164": [0.22, 4.93, 0.74], "Ge94": [1.95, 3.58, -2.3], "Ge82": [-2.39, 1.94, -3.4], "O158": [-4.38, 3.2, -0.63], "Ge119": [-1.23, 5.14, 1.72], "Ge90": [-3.58, 3.7, -2.13], "Ge115": [-4.1, 3.67, 1.02], "O170": [-2.48, 4.99, -1.63], "O144": [-2.8, 4.82, 1.09]}, "top, those over 0.1 Å from the start": {"H195": [0.0, 0.0, 0.0], "F194": [-0.15, 1.76, -1.55], "Ge93": [-1.03, 0.42, -2.3], "O150": [1.55, -1.94, -0.89], "O139": [-1.26, 1.38, 2.34], "O182": [1.86, 2.87, -0.58], "Ge127": [1.42, 3.73, 0.85], "O164": [-0.11, 4.54, 0.53], "Ge94": [2.06, 3.55, -2.19], "Ge82": [-2.52, 1.94, -3.51], "Ge119": [-1.36, 5.05, 1.66], "Ge115": [-4.27, 3.62, 1.0], "O170": [-2.43, 4.9, -1.57], "O144": [-3.01, 4.8, 1.21]}, "end, those over 0.1 Å from the start": {"H195": [0.44, 0.11, 0.77], "F194": [-0.14, 1.54, -1.34], "Ge93": [-1.04, 0.38, -2.29], "O150": [1.55, -1.93, -0.89], "O139": [-1.28, 1.4, 2.35], "O182": [1.84, 2.88, -0.6], "Ge127": [1.41, 3.73, 0.84], "O164": [-0.12, 4.56, 0.52], "Ge94": [2.06, 3.55, -2.21], "Ge82": [-2.48, 1.94, -3.49], "Ge119": [-1.37, 5.06, 1.65], "Ge115": [-4.27, 3.62, 0.99], "O170": [-2.43, 4.9, -1.57], "O144": [-3.02, 4.8, 1.2]}}, "other_routes_in_r²SCAN": ["Its top lies 0.53 eV under the given one's, and in it Ge82–Ge93 also breaks."], "run_times": ["r²SCAN relaxation in our DFT code (193 atoms): 119 s on 16 vCPUs (AMD EPYC).", "r²SCAN single point with a search for lower states in our DFT code, 6 runs (192 to 194 atoms): 159 to 836 s each on 16 vCPUs (AMD EPYC, Intel Xeon).", "sketches of the reaction's routes from a model of springs: 6 s on 2 vCPUs (Intel Xeon).", "searches for saddles and their ends with a learned potential, and not DFT (194 atoms): 55 s on one shared H100.", "r²SCAN single point in our DFT code, 4 runs (194 atoms): 101 to 170 s each on 16 vCPUs (AMD EPYC).", "r²SCAN relaxation of a reaction's end in our DFT code, 8 runs (192 to 194 atoms): 179 to 1,051 s each on 16 vCPUs (AMD EPYC, AMD EPYC 9755, AMD EPYC 9R45, Intel Xeon, Intel Xeon 6975P-C).", "r²SCAN elastic band in our DFT code, 2 runs (194 atoms): 4,502 to 4,774 s each on 32 vCPUs (AMD EPYC 9755).", "HSE06 relaxation in our DFT code (193 atoms): 317 s on 32 vCPUs (AMD EPYC).", "HSE06 single point with a search for lower states in our DFT code, 2 runs (192 to 193 atoms): 40 to 48 s each on one H200.", "HSE06 relaxation of a reaction's end in our DFT code, 2 runs (194 atoms): 461 to 1,602 s each on 32 vCPUs (AMD EPYC, AMD EPYC 9755).", "HSE06 elastic band in our DFT code (194 atoms): 392 s on one H100.", "HSE06 single point with a search for lower states in our DFT code, 4 runs (193 to 194 atoms): 43 to 49 s each on one H100.", "HSE06 relaxation of a reaction's end in our DFT code (192 atoms): 31 s on one H200.", "HSE06 relaxation of a reaction's end in our DFT code (193 atoms): 19 s on one H100.", "HISS single point with a search for lower states in our DFT code, 4 runs (193 to 194 atoms): 58 to 61 s each on one H100.", "HISS single point with a search for lower states in our DFT code, 2 runs (192 to 193 atoms): 60 s each on one H200.", "RPBE single point with a search for lower states in our DFT code, 6 runs (192 to 194 atoms): 150 to 679 s each on 16 vCPUs (AMD EPYC, Intel Xeon).", "r²SCAN+rVV10 single point with a search for lower states in our DFT code, 6 runs (192 to 194 atoms): 277 to 637 s each on 16 vCPUs (AMD EPYC, AMD EPYC 9755, Intel Xeon).", "LC-ωPBE single point with a search for lower states in our DFT code, 4 runs (193 to 194 atoms): 85 to 93 s each on one H100.", "LC-ωPBE single point with a search for lower states in our DFT code, 2 runs (192 to 193 atoms): 84 to 115 s each on one H200.", "r²SCAN displacements of hydrogen in our DFT code, 3 runs (194 atoms): 374 to 1,334 s each on 16 vCPUs (AMD EPYC, Intel Xeon)."]}